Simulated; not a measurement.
{"formula": "C18H14O3", "space_group": "P-1", "property": "band gap", "method": {"name": "HSE06, without phonons or spin–orbit coupling, but for the values that name the coupling", "program": "dft", "known_error": ""}, "notes": ["HSE06's band edges were sought on its k-mesh, at points where the ground state's bands lie at or near their edges, and where its own levels pointed to a narrower gap. So a place that symmetry doesn't fix is usually taken from those bands, and is only rough.", "Coordinates of k are in the reciprocal axes of the conventional cell."], "structure": {"cell": {"a": 7.534, "b": 7.777, "c": 11.498, "alpha": 85.59, "beta": 87.09, "gamma": 66.87}, "sites": [["C", "2i", 0.0275, 0.2362, 0.4313], ["C", "2i", 0.0368, 0.7454, 0.3589], ["C", "2i", 0.0296, 0.6621, 0.8747], ["C", "2i", 0.0344, 0.691, 0.6842], ["C", "2i", 0.0799, 0.0741, 0.8674], ["C", "2i", 0.0909, 0.6722, 0.4736], ["C", "2i", 0.1283, 0.808, 0.1509], ["C", "2i", 0.1411, 0.099, 0.6588], ["C", "2i", 0.1571, 0.6635, 0.2531], ["C", "2i", 0.1973, 0.0804, 0.4502], ["C", "2i", 0.1984, 0.5248, 0.8424], ["C", "2i", 0.2014, 0.5428, 0.7169], ["C", "2i", 0.2071, 0.0282, 0.7775], ["C", "2i", 0.2551, 0.0151, 0.563], ["C", "2i", 0.2664, 0.5012, 0.4991], ["C", "2i", 0.328, 0.4342, 0.6287], ["C", "2i", 0.3482, 0.3887, 0.9199], ["C", "2i", 0.4146, 0.9026, 0.7959], ["H", "2i", 0.0383, 0.2949, 0.0418], ["H", "2i", 0.1177, 0.5503, 0.2271], ["H", "2i", 0.1293, 0.0171, 0.9546], ["H", "2i", 0.1956, 0.737, 0.0719], ["H", "2i", 0.2057, 0.8976, 0.1675], ["H", "2i", 0.2853, 0.0094, 0.3776], ["H", "2i", 0.3085, 0.5984, 0.2749], ["H", "2i", 0.3053, 0.409, 1.0115], ["H", "2i", 0.3895, 0.8944, 0.5752], ["H", "2i", 0.3745, 0.2447, 0.9016], ["H", "2i", 0.441, 0.8687, 0.889], ["H", "2i", 0.456, 0.7715, 0.7527], ["H", "2i", 0.4852, 0.4051, 0.9053], ["H", "2i", 0.5101, 0.97, 0.7601], ["O", "2i", 0.0726, 0.2359, 0.2208], ["O", "2i", 0.367, 0.4014, 0.4248], ["O", "2i", 0.4727, 0.2925, 0.6466]], "relaxed_in": "r²SCAN+rVV10", "starting_structure": "a measured one from the Crystallography Open Database"}, "values": {"band_gap_eV": 1.84, "gap_type": "indirect", "valence_top_at": "zone-boundary point k = (0.5, 0, 0)", "conduction_bottom_at": "zone-boundary point k = (0, 0.5, 0.5)", "least_direct_gap_eV": 1.91, "least_direct_gap_at": "near k = (−0.06, 0.38, 0.24)", "band_gap_with_spin_orbit_eV": 1.84}, "ground_state": {"method": "r²SCAN+rVV10", "program": "dft", "energy_above_hull_meV_per_atom": 215, "band_gap_eV": 1.17, "magnetic_order": "none"}, "notes_on_the_results": {"notes": ["Spin–orbit coupling doesn't change the gap in r²SCAN on this structure, and so is taken not to change HSE06's.", "The remaining notes are on the crystal's structure and ground state.", "Its volume ends 8% smaller than in the measured structure from which it began. The calculation leaves out thermal and zero-point expansion."]}, "run_times": {"this_property": ["HSE06 single point with band energies (70 atoms, 18 k-points, bands at 7 k-points): 94 s on 32 vCPUs (Intel Xeon).", "r²SCAN single point, 2 runs (70 atoms): 9 s (18 k-points) and 14 s (75 k-points) on 16 vCPUs.", "r²SCAN single point with band energies, 4 runs (70 atoms, 18 k-points): from 11 s (bands at 15 k-points) to 47 s (bands at 60 k-points) on 16 vCPUs, summing to 92 s.", "r²SCAN+SOC single point with band energies (70 atoms, 18 k-points, with a search for the band edges over many further k-points): 27 s on 16 vCPUs (AMD EPYC).", "Together these used 88 vCPU-minutes.", "Of these, the runs added for a study of the band edges with spin–orbit coupling (methods run: r²SCAN, r²SCAN+SOC) used 38 vCPU-minutes.", "A calculation may also rest on runs that weren't added for it."]}}